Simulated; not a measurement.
{"formula": "Al4SnO7", "space_group": "Pmn2_1", "property": "point defect", "of": {"defect": "In on Sn's site"}, "method": {"name": "DD-RSH-CAM supercell at one k-point, with the atoms held where r²SCAN left them after a search in PBEsol, and corrected for its size", "program": "VASP 6.6.1, with our DFT code for the band gap and the permittivities, and pydefect 0.10.1 for the correction", "known_error": "Seventeen donors' levels were 0.19 eV from measured ones on average, but the six deeper than 0.1 eV were 0.4 off and the worst 1.7."}, "notes": ["Charges from +1 to −1 were calculated, in a supercell of 96 atoms whose images lie 10.4 Å apart. There, at one mean-value k-point, away from Γ, VASP relaxed eight defect structures with PBEsol, and then, with r²SCAN, the best at each charge that the defect held. A relaxation stops, often at its first step in the second functional, once it is predicted to gain under 4 meV more in the first or 8 meV in the second, and that gain is counted. One that runs out of steps may have up to 50 meV left. The size correction (after Kumagai and Oba) uses a static permittivity of 5.7 to 8.5 by axis.", "Only the nearest neighbours are listed, so longer bonds may be left out.", "In our tests on nine oxides of Zn, Cd or main-group metals, DD-RSH-CAM's gap was always wider than the measured one, by 0.7 eV on average. So this gap may be too wide, and levels may lie nearer one edge or both than is given.", "The remaining notes are on the crystal's structure and ground state.", "The gap in r²SCAN is typically 20 to 30% too narrow, by our tests."], "structure": {"cell": {"a": 12.64, "b": 5.177, "c": 4.966}, "sites": [["Al", "4b", 0.1207, 0.1699, 0], ["Al", "4b", 0.2443, 0.6732, 0.0139], ["Sn", "2a", 0, 0.6663, 0.3401], ["O", "2a", 0, 0.3104, 0.1005], ["O", "4b", 0.1237, 0.8375, 0.0835], ["O", "4b", 0.1479, 0.1957, 0.6646], ["O", "4b", 0.2199, 0.3643, 0.1676]], "relaxed_in": "r²SCAN", "starting_structure": "a calculated one from the Alexandria database"}, "values": {"host_band_gap_eV": 6.22, "stable_charges": [1, 0, -1], "transition_levels": [{"charges": "+1/0", "above_valence_band_eV": 1.7, "below_conduction_band_eV": 4.52}, {"charges": "0/-1", "above_valence_band_eV": 3.45, "below_conduction_band_eV": 2.77}]}, "ground_state": {"method": "r²SCAN", "program": "our DFT code", "energy_above_hull_meV_per_atom": 110, "magnetic_order": "none"}, "notes_on_the_results": {"notes": ["VASP then ran DD-RSH-CAM on three of the defect's structures and on the perfect cell, with the atoms held. Those are the states that were stable in r²SCAN or might become so, and the hybrid hasn't tested any other charge. The valence-band top is the perfect cell's highest level, moved by r²SCAN's step from its k-point to the true top, and the gap of 6.2 eV is DD-RSH-CAM's by our DFT code. These values leave out spin–orbit coupling, which narrows the ground state's gap by 0.02 eV. DD-RSH-CAM's share of exact exchange falls from 100% at short range to 33% at long range, which is the inverse of the crystal's electronic permittivity, and is half way between at 0.4 Å.", "As the Fermi level rises through the gap, the defect's charge goes from +1 to 0, then −1. (+1/0) lies 1.70 eV above the valence-band top and 4.52 eV below the conduction-band bottom. (0/−1) lies 3.45 eV above the valence-band top and 2.77 eV below the conduction-band bottom.", "Counting from the valence-band top, the study from r²SCAN's energies, in HSE06's gap of 4.7 eV, has (+1/0) at 1.01 eV; (0/−1) at 2.37 eV. That puts (+1/0) 3.66 eV and (0/−1) 2.30 eV below HSE06's conduction-band bottom.", "At a charge of −1, it has 3 O at 2.44 Å, where Sn had 3 O at 2.20 Å, and lies 0.3 Å off the site. At a charge of 0, with one unpaired electron and 68% of the atoms' spin on one In, it has 3 O at 2.16 Å, where Sn had 3 O at 2.20 Å. At a charge of +1, it has 5 O at 2.05 to 2.47 Å, where Sn had 3 O at 2.20 Å, and lies 0.5 Å off the site, and 2 O atoms have moved 0.8 Å towards the defect's site."]}, "run_times": {"this_property": ["Our DFT code, r²SCAN DFPT permittivity and Born charges with their ground state (24 atoms, 32 k-points, further k-points of its own for the field's response): 15 s on 16 vCPUs (AMD EPYC).", "Our DFT code, RPA@r²SCAN dielectric matrix at one q-point with its ground state (24 atoms, 4 k-points, 1,356 empty bands, 150 eV screening cutoff): 2.0 min on 16 vCPUs (AMD EPYC).", "Our DFT code, DD-RSH-CAM single point (24 atoms, 18 k-points): 99 s on 16 vCPUs (AMD EPYC).", "Our DFT code, DD-RSH-CAM's screened stand-in single point with band energies (24 atoms, 18 k-points, bands at 1 k-point): 72 s on 16 vCPUs (AMD EPYC).", "Our DFT code, r²SCAN single point (24 atoms, 32 k-points): 14 s on 4 vCPUs (AMD EPYC).", "Our DFT code, HSE06 single point with band energies (24 atoms, 18 k-points, bands at 1 k-point): 74 s on 16 vCPUs (AMD EPYC).", "Our DFT code, r²SCAN single point with band energies (24 atoms, 64 k-points, bands at 4 k-points): 19 s on 4 vCPUs (AMD EPYC).", "Our DFT code, r²SCAN DFPT Γ-point phonons, permittivity and Born charges with their ground state (24 atoms, 32 k-points, further k-points of its own for the field's response): 62 s on 16 vCPUs (AMD EPYC).", "pydefect, finite-size charge corrections, 9 runs: 2 to 3 s each on 4 vCPUs (AMD EPYC), summing to 21 s.", "Its runs, timed or not, include those on the perfect crystal, and the semilocal search for the defect's structures."]}}